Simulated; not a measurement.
{"material": "amorphous As₃₉S₆₁", "nominal_atomic_percent": {"As": 39.0, "S": 61.0}, "how_its_cells_were_made": "A learned potential (a NEP) cooled 6 melts of about 100 atoms (starting temperature 1200 K) at 0.7 K/ps, under 0.3 GPa, and another, PET-MAD, annealed them. VASP, in r²SCAN+rVV10 without spin, then relaxed each glass's atoms and volume at 0 K. The melts were cooled under a load, which was chosen to bring six trial glasses near their measured densities. So fast a quench leaves more disorder than a real glass has, and the composition may really crystallise or unmix.", "cell": "Number 5 of 6. One cell's values scatter about the glass's.", "atoms_in_the_cell": {"As": 38, "S": 60}, "structure": {"method": "A learned potential's quench, last relaxed in r²SCAN+rVV10 by our DFT code.", "cubic_cell_side_angstrom": 13.651, "positions_angstrom": {"As": [[7.52, 7.94, 6.75], [7.92, 10.87, 4.25], [3.9, 0.75, 11.34], [7.1, 3.47, 1.35], [0.58, 6.87, 4.43], [8.32, 0.7, 3.95], [3.11, 11.36, 4.08], [6.29, 12.9, 10.01], [1.79, 3.27, 2.1], [7.41, 2.05, 7.7], [11.72, 0.25, 6.03], [9.07, 2.06, 10.9], [5.34, 10.52, 6.78], [8.63, 7.52, 3.09], [9.11, 10.98, 10.15], [4.53, 3.67, 9.18], [4.55, 0.58, 3.9], [0.92, 12.38, 11.94], [3.82, 7.85, 0.26], [10.25, 2.56, 0.19], [0.59, 8.16, 0.94], [9.38, 6.06, 8.49], [0.11, 0.51, 1.48], [12.29, 3.48, 6.92], [11.9, 11.75, 2.29], [0.68, 11.39, 8.52], [9.53, 10.94, 13.34], [12.83, 7.14, 11.93], [2.3, 3.28, 6.95], [4.53, 5.33, 2.88], [5.47, 6.84, 10.85], [9.96, 4.96, 5.01], [11.38, 10.89, 6.87], [12.29, 1.23, 11.67], [1.12, 8.04, 7.32], [12.37, 3.99, 0.46], [1.2, 5.65, 9.99], [7.08, 8.48, 13.42]], "S": [[1.22, 1.42, 3.24], [13.43, 1.5, 6.88], [7.65, 10.71, 6.52], [2.04, 10.13, 7.18], [6.33, 1.18, 1.43], [12.76, 9.03, 2.48], [2.48, 7.32, 5.59], [5.49, 8.38, 7.6], [4.19, 12.53, 2.44], [10.85, 6.2, 6.68], [7.88, 13.57, 8.67], [6.42, 4.12, 3.41], [9.2, 3.82, 12.33], [3.97, 4.81, 7.29], [4.32, 8.58, 11.8], [7.93, 13.62, 1.77], [9.6, 9.33, 4.09], [9.02, 7.96, 0.89], [13.48, 3.08, 12.33], [3.04, 12.89, 12.72], [4.86, 9.94, 4.67], [9.68, 9.38, 11.65], [6.45, 13.58, 5.02], [12.93, 11.99, 5.58], [6.8, 6.35, 12.62], [4.12, 4.6, 0.71], [10.58, 6.38, 3.3], [2.43, 9.55, 0.87], [0.56, 4.75, 7.11], [8.98, 8.33, 8.47], [1.25, 6.28, 12.22], [5.62, 8.56, 1.5], [10.96, 12.85, 7.91], [0.38, 0.37, 10.47], [0.49, 12.0, 2.02], [12.62, 6.15, 9.89], [0.19, 9.09, 4.19], [6.12, 0.33, 11.95], [9.54, 12.47, 4.36], [11.54, 5.97, 13.4], [11.67, 0.42, 2.33], [11.82, 3.66, 4.68], [1.38, 6.54, 2.28], [2.54, 2.6, 9.13], [9.35, 12.58, 11.72], [1.59, 10.75, 10.51], [11.73, 11.17, 0.03], [9.22, 2.1, 6.55], [12.57, 9.97, 8.6], [4.04, 5.04, 11.02], [3.63, 2.61, 0.9], [4.27, 13.28, 9.29], [6.72, 10.76, 10.23], [9.21, 3.28, 2.08], [7.41, 5.69, 7.47], [2.97, 4.04, 3.9], [11.17, 2.08, 9.9], [3.34, 13.08, 5.53], [7.94, 3.39, 9.53], [2.2, 7.59, 9.21]]}}, "density": {"method": "The volume that VASP's r²SCAN+rVV10 gave after the learned potential's quench.", "known_error": "It was about 4% under the measured density in 32 chalcogenide glasses and films.", "g_per_cm3": 3.11}, "thermal_conductivity": {"method": "Calculated by the harmonic theory of Allen and Feldman, in r²SCAN+rVV10 without spin, by our plane-wave PAW DFT code. That relaxed the cell's atoms again at its volume, to 0.003 eV/Å, and found its force constants by perturbation theory, at 300 eV and Γ. They were interpolated to 4×4×4 wavevectors, with the long-ranged forces of the Born charges. A mode's diffusivity sums its couplings to the others by the heat flux, and we gave that sum's delta function a Gaussian's standard deviation of 0.57 meV, which is four spacings of the lower half of the modes. The modes have Bose–Einstein statistics, and the structure is frozen at every temperature. Anharmonicity, the long free paths of sound waves, any electrons' heat and a film's interfaces are left out.", "known_error": "It usually reads low, and it failed its check on changes. For about 35 chalcogenide glasses and films at room temperature, it gave a median of about 0.75 of the measured value, and 0.6 to 1.15 for eight in ten. Most bulk selenides read about 0.7, as did Ge₂Sb₂Te₅, the best-measured film, while one laboratory's films and two Te-rich glasses mostly read high. It followed the changes among bulk Ge–Ga–Se glasses, but among like tellurides it did worse than assuming none. Other temperatures are unchecked, and many such glasses soften or crystallise below 600 K.", "at_300_k_w_per_m_k": 0.2, "along_x_y_and_z_at_300_k_w_per_m_k": [0.214, 0.205, 0.183], "by_temperature_w_per_m_k": {"100 K": 0.16, "150 K": 0.18, "200 K": 0.191, "250 K": 0.197, "300 K": 0.2, "400 K": 0.204, "500 K": 0.206, "600 K": 0.207}}, "dielectric_response": {"method": "Perturbation theory in r²SCAN+rVV10 by our DFT code, on one shifted k-point, with the ions' part from the harmonic modes at Γ. One soft mode can dominate that part in a cell.", "known_error": "These weren't checked against measurements, and defect levels in a quenched cell's gap can inflate them. In 99 chalcogenide cells the electronic constant was a median 6% above that of a method in VASP, and the static one 9%.", "electronic_dielectric_constant": 6.43, "static_dielectric_constant": 9.52, "mean_born_charges_e": {"As": 2.05, "S": -1.3}}, "run_times": ["r²SCAN+rVV10 relaxation, perturbation theory with a field and Allen–Feldman sums in our DFT code (98 atoms): 601 s on 16 vCPUs (AMD EPYC)."]}